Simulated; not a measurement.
{"formula": "Rb2HfBr2Cl4", "space_group": "I4/mmm", "property": "refractive index and optical absorption", "method": {"name": "r²SCAN+rVV10 by independent particles, moved to HSE06's gap, without excitons, local fields, phonons or spin–orbit coupling", "program": "dft", "known_error": "In our tests on 54 crystals with direct gaps over 1.2 eV, it missed the refractive index measured below the gap by 3% on average, while Abbe numbers were about a quarter too high, and absorption near the edge was often only half the measured."}, "notes": ["The onsets rest on HSE06's gap, which is too narrow in such halides, and leave out excitons, which lower a real edge and so take back part of that error. In our tests on five, that gap lay from 1.5 eV under the measured edge of absorption to 0.3 above it.", "The remaining notes are on the crystal's structure and ground state.", "The gap of a halide in r²SCAN+rVV10 is typically 25 to 35% too narrow, by our tests.", "With spin–orbit coupling a gap in r²SCAN+rVV10 is usually too narrow, so it needn't be nearer the real one than the gap without."], "caution": "Some of these results are doubtful; see the notes after them.", "structure": {"cell": {"a": 7.198, "c": 10.32}, "sites": [["Rb", "4d", 0, 0.5, 0.25], ["Hf", "2a", 0, 0, 0], ["Br", "4e", 0, 0, 0.2533], ["Cl", "8h", 0.2401, 0.2401, 0]], "relaxed_in": "r²SCAN+rVV10", "starting_structure": "a calculated one, made by putting other elements into a structure from the Materials Project or the Crystallography Open Database and relaxing it with the learned potential PET-OMat"}, "values": {"refractive_index_at_long_wavelengths": 1.8, "electronic_permittivity": 3.23, "refractive_index_at_589_nm": 1.84, "refractive_index_at_589_nm_by_polarisation": {"across c": 1.82, "along c": 1.87}, "birefringence_at_long_wavelengths": 0.036, "birefringence_at_589_nm": 0.043, "abbe_number": 29, "onset_of_direct_absorption_at_1_per_μm_eV": 4.97, "onset_above_band_gap_eV": 0.18, "onset_of_direct_absorption_at_10_per_μm_eV": 5.14, "direct_absorption_at_589_nm_per_μm": 0, "efficiency_of_an_ideal_solar_cell_0.5_μm_thick_by_direct_absorption_percent": 0.0}, "ground_state": {"method": "r²SCAN+rVV10", "program": "dft", "energy_above_hull_meV_per_atom": 3, "magnetic_order": "none"}, "notes_on_the_results": {"notes": ["Every transition is moved up by 0.83 eV, which makes the least direct gap 4.80 eV, as in HSE06. That is also its band gap.", "The transition across r²SCAN+rVV10's least direct gap, at Γ, is forbidden or nearly so: its Kane energy 2|p|²/m is under 0.01 eV. The first transition at that point whose mean Kane energy is 1 eV or more lies 0.20 eV higher.", "The polarisations' onsets lie close together: their spread, from where one reaches 1 per μm to where all do, is 0.07 eV.", "Up to 12 eV, the mean ε₂, smoothed by 0.1 eV, has peaks of 3.8 at 5.4 eV, 3.6 at 6.1 eV, 3.1 at 8.0 eV and 4.6 at 9.5 eV.", "Spin–orbit coupling, which is left out, narrows the least direct gap by 0.19 eV, and may move the onsets by as much.", "The remaining notes are on the crystal's structure and ground state.", "The crystal's relaxation began in space group Fmmm with 9 atoms in the primitive cell, and ended within 0.03 Å of the higher symmetry of space group I4/mmm."]}, "run_times": {"this_property": ["HSE06 single point with band energies (9 atoms, 3×3×3 k-mesh, bands at 4 k-points): 16 s on 16 vCPUs (Intel Xeon).", "r²SCAN+rVV10 single point with independent-particle optics (9 atoms, 4×4×4 k-mesh, 96 bands, k·p interpolation between the k-points): 29 s on 4 vCPUs (AMD EPYC).", "r²SCAN+rVV10 single point with independent-particle optics (9 atoms, 4×4×4 k-mesh, 1 k-point for the optics, 29 empty bands): 17 s on 4 vCPUs (AMD EPYC).", "Together these used 7.3 vCPU-minutes."]}}